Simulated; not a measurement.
{"formula": "CuFeSe4", "space_group": "P2/m", "property": "Bader charges", "method": {"name": "r²SCAN, with Bader's analysis of the density", "program": "our DFT code", "known_error": "In our tests on over 100 crystals, our DFT code's and VASP's mean charges of an element differed by 0.01 e in the median, and by about 0.3 e at most, in perchlorates, where our DFT code's match a calculation with all the electrons."}, "notes": ["Sites are numbered by element in the order of the structure's list, and are given only where an element's atoms differ by 0.05 e or more.", "A Bader charge is not an oxidation state: in a salt it's usually smaller, and in an alloy it also counts how the atoms share the space.", "Our own script averages the atoms' charges, and gives any maximum of the density on a bond between two like atoms of a non-metal or metalloid to those atoms.", "Electrons between the atoms, as in an electride, count as an atom's unless the density has a maximum there.", "The remaining notes are on the crystal's structure and ground state.", "Without a U, r²SCAN can turn an insulating sulfide or selenide with moments into a metal, as r²SCAN did GaV₄S₈ in our tests, though most such metals had no gap in HSE06 either.", "r²SCAN can give a metal moments that are too large, or that the real one lacks, and can choose the wrong order."], "values": {"mean_charges_e": {"Cu": 0.54, "Fe": 0.93, "Se": -0.37}, "charges_of_unlike_sites_e": {"Se1": -0.39, "Se2": -0.34}, "mean_basin_volumes_Å3": {"Cu": 12.2, "Fe": 11.4, "Se": 23.4}}, "structure": {"cell": {"a": 5.084, "b": 3.766, "c": 6.121, "beta": 90.21}, "sites": [["Cu", "1a", 0, 0, 0], ["Fe", "1h", 0.5, 0.5, 0.5], ["Se", "2m", 0.1902, 0, 0.6166], ["Se", "2n", 0.3173, 0.5, 0.1215]], "relaxed_in": "r²SCAN", "starting_structure": "a calculated one from the Open Quantum Materials Database"}, "ground_state": {"method": "r²SCAN", "program": "our DFT code", "energy_above_hull_meV_per_atom": 53, "magnetic_order": "ferromagnetic"}, "run_times": {"this_property": ["Our DFT code, r²SCAN single point with Bader charges (6 atoms, 720 k-points, spin-polarised): 40 s on 16 vCPUs (AMD EPYC)."]}}